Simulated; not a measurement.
{"material": "amorphous Al₀.₅Mg₀.₅O₀.₉₁N₀.₂₃ on monolayer WS₂", "family": "amorphous insulators on monolayer channels", "design": {"channel": "WS2", "host": "Mg", "guest": "Al", "share": 0.5, "nitrogen": 0.2}, "what": "one periodic stack of amorphous Al₀.₅Mg₀.₅O₀.₉₁N₀.₂₃ and monolayer WS₂, with two interfaces", "formula": "Al34Mg34W12H8N16O65S24", "method": "A stack is periodic, with one perfect trigonal prismatic sheet of 12 formula units between the two faces of a film of the insulator. The film was melted and quenched alone by the learned potential PET-MAD, with every mass set to 25 u, and four hydrogens on each face, which extra anions balance (two H₂O in an oxide). Restraints kept it within 21 Å, the anions apart, and each hydrogen on an anion near its face. That potential, with D3's dispersion, laid the sheet on the film and set the stack's height. Then r²SCAN+rVV10 relaxed its atoms for up to about eight steps at Γ, and r²SCAN at one other k-point lined up the sheet and the film's middle by the potentials at their atoms. The insulator's edges are medians over 6 cells of the glass alone, which PET-MAD quenched and r²SCAN relaxed. They are from PBE0 with 1/ε∞ of exact exchange, in one snapshot of PET-MAD's zero-point and 300 K vibrations. The sheet is cut from the 2H crystal, as r²SCAN+rVV10 relaxes that. Its edges are the free sheet's in HSE06, each moved as spin–orbit coupling moves r²SCAN's. The code is our DFT code, but for the crystal, the spin–orbit shifts and the glass's ε∞, which are VASP's.", "check_against_measurements": {"summary": "This method failed its check, against 20 barriers for holes by photoemission on MoS₂ and WS₂ of one or more layers. A change of insulator was 1.31 eV off (root mean square), where 0.5 was allowed and predicting no change gives 1.28. The values were 1.0 eV off, and the worst, one each of TiO₂ and ZnO, 2.5 eV. Three changes of channel on silica were 0.95 eV off, against 0.57. Six conduction edges by internal photoemission were from 0.4 eV too low to 1.4 eV too high. These figures are from before hydrogen was tethered to the anions in the melt. The channel's gap, which the barrier for electrons subtracts, is unchecked, as are the density, the permittivity and the bonds.", "properties": {}}, "caveats": ["The barriers rest on the dipoles of the film's faces, which the potential and the assumed amount of hydrogen set, and the standard errors leave that out. The potential feels no long-range field, and nothing keeps a film unpolarised. So a stack's barriers are for the film's middle, between faces whose own can differ by 2 eV. An insulator that is grown on a sheet may meet it quite differently, and its screening of the sheet's gap isn't included.", "A stack has a gap if r²SCAN gives it over 0.3 eV at its one k-point. The others are averaged in, and the mean is unsound if they are the majority.", "By our own rule, a cell is partly crystallised if its cations' strongest Bragg peak is over half a perfect crystal's. Glassy ones have 0.15 to 0.4 of it, and some lie between.", "The hybrid's gaps of these glasses can miss those of real films by about 2 eV either way. Silica's is 9.9 eV against a measured 8.9 (Afanas'ev and Stesmans, 2000).", "The quick quench leaves defects in some films, such as molecules of water, or silicon with under four anions."], "against_photoemission": "This very pair wasn't compared. In the check's Al₂O₃ on monolayer WS₂, the barrier for holes is 0.32 eV above one group's measured value. Nitrogen moves the valence edge, and this design may miss by another amount.", "this_stack": {"electron_barrier_ev": 2.674, "hole_barrier_ev": 0.256, "r2scan_gap_at_one_k_point_ev": 0.59}, "mean_of_all_stacks": {"electron_barrier_ev": 2.259, "hole_barrier_ev": 0.674, "percent_with_a_gap": 93.75}, "partly_crystallised": false, "strongest_bragg_peak_of_the_cations": 0.263, "closest_pair_across_without_hydrogen": {"atoms": "S–O", "angstrom": 2.95}, "hydrogens_on_no_anion": 0, "oxygens_with_two_or_more_hydrogens": 0, "quench_ps": 15.0, "structure_from_learned_potential": {"lattice_angstrom": [[10.97, 0.0, 0.0], [-5.485, 9.5, 0.0], [0.0, 0.0, 26.219]], "sites_fractional": [["W", 0.1388, 0.6633, 0.0618], ["S", 0.8058, 0.3299, 0.0033], ["S", 0.8042, 0.3305, 0.123], ["W", 0.3053, 0.9953, 0.0599], ["S", 0.9713, 0.6601, 0.0015], ["S", 0.9725, 0.6655, 0.1209], ["W", 0.1371, 0.1617, 0.0615], ["S", 0.8038, 0.83, 0.0009], ["S", 0.8081, 0.8309, 0.1196], ["W", 0.3048, 0.4978, 0.0626], ["S", 0.9719, 0.1651, 0.0025], ["S", 0.9719, 0.1622, 0.1219], ["W", 0.4715, 0.8306, 0.0612], ["S", 0.1382, 0.4955, 0.0028], ["S", 0.1394, 0.4982, 0.1223], ["W", 0.4731, 0.33, 0.062], ["S", 0.1393, 0.9982, 0.0001], ["S", 0.1374, 0.9919, 0.1184], ["W", 0.6389, 0.6637, 0.0612], ["S", 0.3048, 0.3313, 0.0045], ["S", 0.3051, 0.328, 0.1211], ["W", 0.8055, 0.9969, 0.0615], ["S", 0.471, 0.6625, 0.0019], ["S", 0.4725, 0.6652, 0.1206], ["W", 0.6387, 0.1636, 0.0625], ["S", 0.305, 0.8283, 0.0011], ["S", 0.3056, 0.8312, 0.1209], ["W", 0.8053, 0.4968, 0.0625], ["S", 0.4744, 0.1649, 0.0018], ["S", 0.4676, 0.1601, 0.1205], ["W", 0.9712, 0.8283, 0.0595], ["S", 0.6388, 0.4962, 0.0022], ["S", 0.6375, 0.4981, 0.1218], ["W", 0.9723, 0.3305, 0.0631], ["S", 0.6391, 0.9984, 0.0021], ["S", 0.6382, 0.9958, 0.1213], ["O", 0.3641, 0.4195, 0.7256], ["Mg", 0.5739, 0.1696, 0.3956], ["Al", 0.975, 0.8303, 0.8113], ["O", 0.5775, 0.4201, 0.8156], ["O", 0.4454, 0.0129, 0.5202], ["Mg", 0.2657, 0.8388, 0.2776], ["Mg", 0.5174, 0.8931, 0.3497], ["O", 0.3225, 0.2439, 0.8089], ["Al", 0.5222, 0.2377, 0.7961], ["O", 0.4614, 0.6554, 0.4239], ["O", 0.6555, 0.9059, 0.5177], ["Al", 0.8344, 0.2148, 0.3121], ["O", 0.9542, 0.3514, 0.2659], ["O", 0.5759, 0.0316, 0.7297], ["Mg", 0.1051, 0.7474, 0.6143], ["O", 0.1146, 0.8558, 0.2417], ["O", 0.8797, 0.9119, 0.7824], ["N", 0.6701, 0.5729, 0.386], ["O", 0.8183, 0.6679, 0.8257], ["N", 0.968, 0.9388, 0.674], ["O", 0.8674, 0.5978, 0.5031], ["Mg", 0.8489, 0.7483, 0.7159], ["Al", 0.3848, 0.947, 0.5845], ["O", 0.5504, 0.6164, 0.8699], ["O", 0.842, 0.0774, 0.2775], ["Al", 0.8566, 0.9319, 0.6196], ["Al", 0.3357, 0.4046, 0.5167], ["O", 0.4663, 0.2388, 0.7321], ["O", 0.8616, 0.8369, 0.315], ["O", 0.8106, 0.3135, 0.6631], ["Al", 0.3042, 0.9622, 0.4755], ["Al", 0.249, 0.6411, 0.6568], ["Mg", 0.9881, 0.0454, 0.3417], ["Mg", 0.6837, 0.7547, 0.803], ["Mg", 0.1338, 0.3599, 0.367], ["Al", 0.2937, 0.2368, 0.7364], ["O", 0.4031, 0.3776, 0.456], ["Al", 0.5111, 0.1513, 0.2901], ["O", 0.5827, 0.7648, 0.3262], ["Al", 0.2164, 0.5746, 0.5618], ["N", 0.2491, 0.6451, 0.2557], ["O", 0.6542, 0.6196, 0.5527], ["Al", 0.3218, 0.3019, 0.3117], ["O", 0.1507, 0.1345, 0.2171], ["O", 0.6143, 0.3839, 0.6357], ["Al", 0.0391, 0.329, 0.4921], ["N", 0.1039, 0.6489, 0.6841], ["Mg", 0.5571, 0.737, 0.5612], ["N", 0.8698, 0.1592, 0.4825], ["Al", 0.159, 0.0151, 0.6573], ["O", 0.957, 0.5828, 0.416], ["O", 0.6347, 0.289, 0.457], ["O", 0.3214, 0.4956, 0.8242], ["O", 0.7824, 0.9022, 0.4076], ["O", 0.3759, 0.0264, 0.4148], ["Mg", 0.3873, 0.5812, 0.2931], ["O", 0.318, 0.7942, 0.8806], ["O", 0.352, 0.4352, 0.3576], ["Mg", 0.5646, 0.4457, 0.7023], ["N", 0.3644, 0.16, 0.3208], ["Al", 0.4832, 0.507, 0.405], ["O", 0.8584, 0.1237, 0.7061], ["Mg", 0.7432, 0.3563, 0.2417], ["O", 0.2163, 0.689, 0.4367], ["Al", 0.281, 0.8911, 0.8399], ["Mg", 0.2, 0.1951, 0.4493], ["Mg", 0.2134, 0.1262, 0.8685], ["N", 0.6937, 0.2604, 0.3219], ["O", 0.7442, 0.31, 0.5575], ["O", 0.3961, 0.6834, 0.6948], ["Al", 0.1646, 0.7904, 0.729], ["O", 0.1376, 0.9261, 0.8467], ["Al", 0.4806, 0.9236, 0.7806], ["Mg", 0.6694, 0.1538, 0.5039], ["N", 0.9085, 0.8971, 0.5538], ["O", 0.158, 0.4061, 0.4388], ["Mg", 0.1633, 0.3053, 0.8089], ["O", 0.1778, 0.4639, 0.6243], ["Mg", 0.7571, 0.2179, 0.7334], ["Mg", 0.444, 0.0795, 0.6914], ["O", 0.4652, 0.9713, 0.2947], ["Mg", 0.4086, 0.5988, 0.7583], ["Mg", 0.759, 0.5027, 0.4418], ["Mg", 0.9374, 0.7294, 0.2762], ["O", 0.4296, 0.3483, 0.5553], ["Al", 0.5657, 0.4733, 0.5925], ["Mg", 0.9513, 0.2584, 0.6428], ["Al", 0.4345, 0.4246, 0.8444], ["Mg", 0.4029, 0.687, 0.8624], ["O", 0.3756, 0.3073, 0.8982], ["O", 0.2905, 0.8204, 0.7776], ["Al", 0.255, 0.0175, 0.3669], ["Al", 0.6638, 0.2599, 0.6183], ["O", 0.1545, 0.2707, 0.5175], ["O", 0.4499, 0.0557, 0.8195], ["Al", 0.7249, 0.7557, 0.3633], ["Al", 0.0799, 0.5269, 0.2861], ["Mg", 0.5994, 0.5386, 0.2333], ["O", 0.5245, 0.7975, 0.8022], ["Mg", 0.367, 0.2445, 0.2179], ["Mg", 0.7286, 0.8761, 0.2726], ["N", 0.6653, 0.8361, 0.6319], ["Al", 0.0546, 0.646, 0.4752], ["O", 0.7194, 0.3181, 0.7884], ["Al", 0.8852, 0.4865, 0.5517], ["N", 0.3541, 0.5789, 0.5214], ["O", 0.6251, 0.0155, 0.4096], ["O", 0.0159, 0.7744, 0.7568], ["Mg", 0.1145, 0.9722, 0.5372], ["Al", 0.7525, 0.5018, 0.7915], ["Mg", 0.0359, 0.2121, 0.2473], ["O", 0.7636, 0.5398, 0.2585], ["O", 0.1902, 0.8357, 0.349], ["Mg", 0.6548, 0.0019, 0.6594], ["O", 0.9795, 0.5984, 0.314], ["Al", 0.839, 0.7017, 0.5528], ["O", 0.9154, 0.1945, 0.3695], ["O", 0.7701, 0.5386, 0.7252], ["N", 0.0593, 0.1808, 0.869], ["O", 0.6271, 0.6743, 0.7315], ["O", 0.1098, 0.1781, 0.752], ["O", 0.2451, 0.9604, 0.7011], ["Al", 0.293, 0.5867, 0.4539], ["Al", 0.9511, 0.0406, 0.7292], ["O", 0.4937, 0.5353, 0.6391], ["O", 0.2507, 0.1971, 0.6668], ["N", 0.9, 0.6157, 0.6005], ["O", 0.6523, 0.7353, 0.2207], ["N", 0.5323, 0.0737, 0.625], ["Mg", 0.4642, 0.2532, 0.4961], ["O", 0.5414, 0.2323, 0.2289], ["Al", 0.838, 0.0193, 0.5318], ["Al", 0.1036, 0.6574, 0.3736], ["N", 0.293, 0.7478, 0.5957], ["N", 0.0468, 0.4953, 0.5229], ["Al", 0.811, 0.0795, 0.4187], ["O", 0.2096, 0.9571, 0.6001], ["O", 0.8723, 0.099, 0.5961], ["N", 0.4037, 0.4196, 0.2559], ["O", 0.1403, 0.8232, 0.499], ["O", 0.1327, 0.2341, 0.3113], ["O", 0.1298, 0.0624, 0.3919], ["Mg", 0.6025, 0.8371, 0.4501], ["O", 0.1568, 0.5379, 0.3466], ["Mg", 0.2984, 0.3899, 0.652], ["Mg", 0.7667, 0.4877, 0.333], ["O", 0.2663, 0.098, 0.4927], ["Mg", 0.8892, 0.5231, 0.6707], ["Al", 0.5566, 0.6967, 0.673], ["H", 0.1297, 0.9496, 0.2362], ["H", 0.6046, 0.7475, 0.1921], ["H", 0.1149, 0.0823, 0.1858], ["H", 0.2597, 0.6479, 0.2171], ["H", 0.622, 0.6272, 0.8931], ["H", 0.0499, 0.2215, 0.9026], ["H", 0.96, 0.1037, 0.8602], ["H", 0.3869, 0.338, 0.9331]]}, "structure_after_r2scan": {"lattice_angstrom": [[10.97, 0.0, 0.0], [-5.485, 9.5, 0.0], [0.0, 0.0, 26.219]], "sites_fractional": [["W", 0.0756, 0.6644, 0.0566], ["S", 0.7414, 0.3295, 0.9977], ["S", 0.743, 0.331, 0.1178], ["W", 0.2414, 0.9953, 0.0564], ["S", 0.9078, 0.6607, 0.9961], ["S", 0.9089, 0.6653, 0.1164], ["W", 0.0751, 0.1644, 0.0564], ["S", 0.7398, 0.8302, 0.9956], ["S", 0.7442, 0.8321, 0.115], ["W", 0.2417, 0.4975, 0.0572], ["S", 0.9084, 0.165, 0.9968], ["S", 0.9086, 0.1629, 0.1168], ["W", 0.4082, 0.831, 0.0565], ["S", 0.0751, 0.497, 0.9971], ["S", 0.0753, 0.4983, 0.1171], ["W", 0.407, 0.3304, 0.0575], ["S", 0.0762, 0.9979, 0.9958], ["S", 0.0715, 0.9927, 0.1139], ["W", 0.5753, 0.6646, 0.0567], ["S", 0.2409, 0.3317, 0.9975], ["S", 0.2404, 0.3308, 0.1172], ["W", 0.7414, 0.9974, 0.0561], ["S", 0.4081, 0.6638, 0.9967], ["S", 0.4092, 0.6649, 0.1167], ["W", 0.5754, 0.1638, 0.058], ["S", 0.2419, 0.8299, 0.9962], ["S", 0.2419, 0.8302, 0.1168], ["W", 0.7424, 0.4967, 0.0573], ["S", 0.4094, 0.1633, 0.9979], ["S", 0.4056, 0.1623, 0.1171], ["W", 0.9068, 0.8283, 0.0547], ["S", 0.5759, 0.4973, 0.9979], ["S", 0.5752, 0.4979, 0.1172], ["W", 0.9088, 0.3308, 0.0573], ["S", 0.5743, 0.9984, 0.9968], ["S", 0.5753, 0.9961, 0.1171], ["O", 0.3876, 0.4268, 0.727], ["Mg", 0.5917, 0.1649, 0.3981], ["Al", 0.9958, 0.8361, 0.8132], ["O", 0.5972, 0.4172, 0.8202], ["O", 0.463, 0.0147, 0.5201], ["Mg", 0.2729, 0.8311, 0.2772], ["Mg", 0.5191, 0.8793, 0.3539], ["O", 0.3326, 0.2569, 0.8107], ["Al", 0.5559, 0.2419, 0.7979], ["O", 0.4728, 0.652, 0.4226], ["O", 0.6746, 0.9047, 0.5188], ["Al", 0.8362, 0.2054, 0.3127], ["O", 0.9556, 0.3433, 0.2659], ["O", 0.5964, 0.0426, 0.7316], ["Mg", 0.1249, 0.7514, 0.6172], ["O", 0.1191, 0.847, 0.2409], ["O", 0.9034, 0.92, 0.784], ["N", 0.681, 0.568, 0.3863], ["O", 0.8385, 0.6735, 0.8281], ["N", 0.9915, 0.945, 0.6749], ["O", 0.887, 0.6009, 0.5042], ["Mg", 0.8714, 0.7543, 0.7171], ["Al", 0.4035, 0.9498, 0.5852], ["O", 0.571, 0.6207, 0.8685], ["O", 0.8414, 0.0697, 0.2766], ["Al", 0.8789, 0.9371, 0.6206], ["Al", 0.3537, 0.4066, 0.5188], ["O", 0.4862, 0.2427, 0.7366], ["O", 0.8674, 0.83, 0.3139], ["O", 0.8307, 0.3176, 0.6637], ["Al", 0.3229, 0.9657, 0.4746], ["Al", 0.2687, 0.644, 0.6583], ["Mg", 0.9923, 0.0333, 0.3458], ["Mg", 0.7056, 0.7665, 0.8035], ["Mg", 0.1362, 0.3513, 0.3689], ["Al", 0.3147, 0.2445, 0.7392], ["O", 0.4209, 0.379, 0.458], ["Al", 0.5169, 0.1357, 0.2904], ["O", 0.589, 0.7558, 0.3273], ["Al", 0.236, 0.5787, 0.5628], ["N", 0.2505, 0.636, 0.2534], ["O", 0.6739, 0.6206, 0.5538], ["Al", 0.3198, 0.2882, 0.3134], ["O", 0.1571, 0.1359, 0.2143], ["O", 0.6317, 0.385, 0.638], ["Al", 0.0552, 0.3282, 0.4942], ["N", 0.1228, 0.6482, 0.6875], ["Mg", 0.5781, 0.7389, 0.5635], ["N", 0.8863, 0.1586, 0.4833], ["Al", 0.1821, 0.0197, 0.6586], ["O", 0.9695, 0.5764, 0.4167], ["O", 0.6507, 0.2879, 0.4581], ["O", 0.3399, 0.506, 0.825], ["O", 0.7985, 0.9005, 0.4066], ["O", 0.3894, 0.0247, 0.4124], ["Mg", 0.3776, 0.5667, 0.2963], ["O", 0.3394, 0.8032, 0.885], ["O", 0.3573, 0.4197, 0.3603], ["Mg", 0.5848, 0.4502, 0.7041], ["N", 0.358, 0.1405, 0.3125], ["Al", 0.4945, 0.5021, 0.4055], ["O", 0.877, 0.126, 0.7063], ["Mg", 0.7456, 0.3482, 0.2451], ["O", 0.2292, 0.6834, 0.4349], ["Al", 0.3037, 0.9004, 0.8431], ["Mg", 0.2186, 0.1978, 0.4497], ["Mg", 0.2265, 0.1361, 0.8683], ["N", 0.6958, 0.2519, 0.3233], ["O", 0.7619, 0.3155, 0.5584], ["O", 0.4183, 0.6913, 0.6959], ["Al", 0.1855, 0.7932, 0.7314], ["O", 0.1586, 0.9343, 0.8495], ["Al", 0.5016, 0.9326, 0.7818], ["Mg", 0.6871, 0.155, 0.5067], ["N", 0.928, 0.8997, 0.5545], ["O", 0.1707, 0.4029, 0.4398], ["Mg", 0.1788, 0.3166, 0.8083], ["O", 0.1983, 0.4665, 0.6257], ["Mg", 0.7827, 0.2251, 0.7342], ["Mg", 0.4646, 0.0892, 0.6916], ["O", 0.4735, 0.9575, 0.2963], ["Mg", 0.4302, 0.6063, 0.7593], ["Mg", 0.7734, 0.5018, 0.4437], ["Mg", 0.9435, 0.7206, 0.2773], ["O", 0.4478, 0.3512, 0.5577], ["Al", 0.586, 0.4761, 0.5943], ["Mg", 0.9718, 0.2629, 0.643], ["Al", 0.4508, 0.4287, 0.8442], ["Mg", 0.4222, 0.6952, 0.8624], ["O", 0.3861, 0.3175, 0.9003], ["O", 0.3114, 0.8277, 0.7812], ["Al", 0.2637, 0.01, 0.3652], ["Al", 0.6835, 0.2636, 0.6193], ["O", 0.1727, 0.2729, 0.5195], ["O", 0.475, 0.063, 0.8231], ["Al", 0.7333, 0.7496, 0.3633], ["Al", 0.0835, 0.5187, 0.2853], ["Mg", 0.5989, 0.5349, 0.2391], ["O", 0.5473, 0.8092, 0.8041], ["Mg", 0.3712, 0.2222, 0.2264], ["Mg", 0.7287, 0.8681, 0.2729], ["N", 0.6884, 0.841, 0.6335], ["Al", 0.071, 0.6458, 0.4753], ["O", 0.7486, 0.3269, 0.7899], ["Al", 0.9054, 0.491, 0.5534], ["N", 0.3726, 0.582, 0.5217], ["O", 0.6352, 0.0072, 0.4117], ["O", 0.0377, 0.7806, 0.759], ["Mg", 0.1338, 0.9729, 0.5376], ["Al", 0.7726, 0.5078, 0.794], ["Mg", 0.0391, 0.2035, 0.2496], ["O", 0.7663, 0.533, 0.2591], ["O", 0.1974, 0.8273, 0.3485], ["Mg", 0.6741, 0.0054, 0.6607], ["O", 0.9848, 0.5884, 0.315], ["Al", 0.8587, 0.705, 0.554], ["O", 0.9193, 0.1897, 0.3701], ["O", 0.7889, 0.5436, 0.7276], ["N", 0.0708, 0.1897, 0.8688], ["O", 0.6473, 0.6807, 0.7337], ["O", 0.1291, 0.189, 0.7511], ["O", 0.2667, 0.9603, 0.7015], ["Al", 0.3066, 0.5837, 0.4545], ["Al", 0.9727, 0.0468, 0.7296], ["O", 0.5153, 0.5408, 0.6404], ["O", 0.2791, 0.2013, 0.6694], ["N", 0.9198, 0.6201, 0.6024], ["O", 0.6464, 0.7265, 0.2193], ["N", 0.5525, 0.0773, 0.6253], ["Mg", 0.4826, 0.2549, 0.4987], ["O", 0.5499, 0.2144, 0.228], ["Al", 0.8565, 0.0201, 0.5327], ["Al", 0.1148, 0.6501, 0.3739], ["N", 0.3106, 0.7503, 0.5973], ["N", 0.0654, 0.4973, 0.5239], ["Al", 0.8214, 0.0753, 0.4203], ["O", 0.2306, 0.9612, 0.6007], ["O", 0.8939, 0.1034, 0.5963], ["N", 0.4018, 0.4077, 0.2575], ["O", 0.1598, 0.8248, 0.4973], ["O", 0.1329, 0.2232, 0.3133], ["O", 0.1458, 0.0614, 0.3924], ["Mg", 0.6157, 0.8298, 0.4524], ["O", 0.1708, 0.5323, 0.3443], ["Mg", 0.3197, 0.3924, 0.6532], ["Mg", 0.7728, 0.4806, 0.3354], ["O", 0.2855, 0.1006, 0.4925], ["Mg", 0.9085, 0.5261, 0.6728], ["Al", 0.578, 0.7022, 0.6744], ["H", 0.1364, 0.9426, 0.2412], ["H", 0.5715, 0.7268, 0.2003], ["H", 0.1098, 0.0609, 0.1899], ["H", 0.2617, 0.638, 0.2148], ["H", 0.6506, 0.6299, 0.8876], ["H", 0.0607, 0.2336, 0.9015], ["H", 0.9716, 0.1137, 0.8595], ["H", 0.4259, 0.3519, 0.9334]]}, "definitions": "The barrier for holes is the channel's valence edge less the insulator's, and that for electrons is the insulator's conduction edge less the channel's. By our own rule, the glass's valence edge passes over one filled level for every 20 anions, which in oxides usually puts it 0.2 to 0.7 eV under the highest, and with nitrogen can put it further. Its conduction edge passes over up to as many empty levels that are spread over fewer than ten atoms.", "run_times": ["r²SCAN and HSE06 on the channel in our DFT code, 2 runs (3 to 12 atoms): 22 to 28 s each on 16 vCPUs (AMD EPYC, Intel Xeon).", "melt, quench and vibrations of the glass with PET-MAD, 6 runs (128 atoms): 2,380 to 2,779 s each on 4 vCPUs (AMD EPYC).", "r²SCAN relaxation of the glass in our DFT code, 6 runs (128 atoms): 133 to 356 s each on 16 vCPUs (AMD EPYC).", "levels of the glass in our DFT code, once with HSE06 and twice with dielectric-dependent PBE0, 6 runs (128 atoms): 205 to 365 s each on 16 vCPUs (AMD EPYC, Intel Xeon).", "melt and quench of the film with PET-MAD, 16 runs (157 atoms): 1,321 to 4,149 s each on 4 vCPUs (AMD EPYC, Intel Xeon).", "relaxation of the sheet on the film with PET-MAD and D3, 16 runs (193 atoms): 454 to 934 s each on 4 vCPUs (AMD EPYC, Intel Xeon).", "r²SCAN+rVV10 relaxation of the stack in our DFT code, 16 runs (193 atoms): 60 to 250 s each on 16 vCPUs (AMD EPYC, Intel Xeon)."]}